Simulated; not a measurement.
{"formula": "Li2AmBr6", "space_group": "P-31m", "property": "Bader charges", "method": {"name": "r²SCAN+rVV10, with Bader's analysis of the density", "program": "our DFT code", "known_error": "In our tests on over 100 crystals, our DFT code's and VASP's mean charges of an element differed by 0.01 e in the median, and by about 0.3 e at most, in perchlorates, where our DFT code's match a calculation with all the electrons."}, "notes": ["A Bader charge is not an oxidation state: in a salt it's usually smaller, and in an alloy it also counts how the atoms share the space.", "Our own script averages the atoms' charges, and gives any maximum of the density on a bond between two like atoms of a non-metal or metalloid to those atoms.", "The values leave out spin–orbit coupling.", "The remaining notes are on the crystal's structure and ground state.", "Nearly all the compounds of Am from which the hull is built are copies of like elements' compounds, so a missing competing phase is likelier than usual.", "A partly filled 5f shell has several states in r²SCAN, and a calculation can end in one that is up to 0.1 eV per atom above the lowest, with another gap and another ranking of the magnetic orders. In our tests against measurement, r²SCAN bound trivalent americium too weakly, by about 0.8 eV for each Am atom, and tetravalent by 0.4. So it can make americium divalent where it really isn't.", "r²SCAN puts the filled 5f levels of americium too high and the empty ones too low, so the real gap may be much wider than r²SCAN's, as it was by 1.5 to 2 eV in our tests of three dioxides.", "r²SCAN+rVV10 can choose the wrong magnetic order, or give one to a crystal that really has none."], "caution": "The crystal's structure or ground state is in some doubt; see the notes after the results.", "values": {"mean_charges_e": {"Li": 0.91, "Am": 1.94, "Br": -0.63}, "mean_basin_volumes_Å3": {"Li": 3.8, "Am": 19.1, "Br": 37.4}}, "structure": {"cell": {"a": 6.853, "c": 6.185}, "sites": [["Li", "2c", "1/3", "2/3", 0], ["Am", "1a", 0, 0, 0], ["Br", "6k", 0.3379, 0, 0.2454]], "relaxed_in": "r²SCAN+rVV10", "starting_structure": "a calculated one, made by putting other elements into a structure from the Materials Project or the Crystallography Open Database, with its cell estimated from like compounds, by learned potentials and a fit to DFT's volumes"}, "ground_state": {"method": "r²SCAN+rVV10", "program": "our DFT code", "energy_above_hull_meV_per_atom": 44, "magnetic_order": "antiferromagnetic"}, "notes_on_the_results": {"notes": ["The remaining notes are on the crystal's structure and ground state.", "The ground state's moments on americium are the spins alone, without the orbital moments that spin–orbit coupling brings. The real moments on americium, and their order, may be quite different, or they may vanish.", "In its magnetic order, a distortion strains the crystal by up to 1.8% and shifts atoms by up to 0.03 Å, which is averaged out in the structure that is given."]}, "run_times": {"this_property": ["Our DFT code, r²SCAN+rVV10 single point with Bader charges (18 atoms, 72 k-points, spin-polarised): 67 s on 16 vCPUs (Intel Xeon)."]}}